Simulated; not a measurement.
{"material": "amorphous Si₆₅Al₁₃Y₁₃B₉ oxide", "nominal_atomic_percent": {"Al": 4.6, "B": 3.19, "O": 64.6, "Si": 23.01, "Y": 4.6}, "how_its_cells_were_made": "The learned potential PET-MAD-S 1.6 cooled 6 melts of about 99 atoms (starting temperature 3900 to 4500 K) at 110 to 120 K/ps, with its pressure corrected to DFT's, to 45% of their starting temperature, and then to 300 K in a few ps. VASP, in r²SCAN+rVV10 without spin, then relaxed each glass's atoms and volume at 0 K. Springs kept the hot anions from pairing. So fast a quench leaves more disorder than a real glass has, and the composition may really crystallise or unmix.", "cell": "Number 3 of 6. One cell's values scatter about the glass's.", "atoms_in_the_cell": {"Al": 4, "B": 3, "O": 64, "Si": 23, "Y": 5}, "structure": {"method": "A learned potential's quench, last relaxed in r²SCAN+rVV10 by our DFT code.", "cubic_cell_side_angstrom": 11.193, "positions_angstrom": {"Al": [[2.52, 3.94, 2.46], [7.78, 8.44, 5.42], [4.11, 0.21, 1.92], [10.53, 3.7, 5.04]], "B": [[8.58, 9.32, 2.91], [3.41, 0.25, 4.88], [0.77, 5.49, 3.65]], "O": [[6.15, 4.49, 6.33], [6.86, 4.98, 3.95], [9.35, 8.58, 10.51], [8.15, 10.55, 3.05], [7.13, 6.82, 5.9], [7.0, 8.5, 9.05], [6.66, 2.13, 7.11], [7.51, 1.94, 9.59], [4.67, 9.4, 8.09], [0.37, 4.17, 6.43], [0.16, 2.24, 4.62], [2.1, 7.37, 0.73], [6.6, 9.67, 5.36], [9.39, 8.92, 1.83], [4.93, 1.71, 8.99], [7.99, 3.01, 2.53], [2.12, 2.27, 2.75], [10.67, 5.1, 3.95], [2.12, 8.83, 9.77], [2.39, 5.76, 6.45], [9.33, 6.8, 8.05], [3.83, 3.05, 10.9], [0.33, 9.71, 0.78], [3.34, 8.26, 6.12], [6.33, 3.69, 0.6], [1.6, 4.76, 1.21], [5.66, 10.31, 10.42], [0.03, 8.64, 8.13], [5.76, 5.21, 9.46], [8.91, 3.49, 0.05], [6.46, 2.44, 4.6], [0.01, 6.84, 6.25], [2.37, 1.99, 8.66], [0.6, 1.08, 0.34], [0.69, 5.65, 8.58], [4.65, 6.23, 4.99], [0.67, 0.15, 2.87], [0.37, 10.89, 9.32], [10.8, 6.43, 0.64], [2.15, 10.12, 7.55], [6.96, 8.44, 0.5], [8.84, 4.14, 8.75], [8.81, 3.52, 5.06], [5.35, 10.1, 1.88], [2.17, 0.86, 5.02], [1.86, 4.76, 3.9], [4.21, 4.02, 2.12], [10.17, 1.96, 9.55], [4.62, 6.43, 7.56], [4.36, 8.32, 0.09], [8.36, 8.2, 3.72], [8.22, 5.43, 1.63], [0.78, 6.66, 2.86], [9.27, 8.71, 6.27], [3.32, 6.43, 9.8], [8.03, 6.4, 10.21], [2.69, 10.84, 1.18], [6.72, 11.05, 8.22], [4.01, 10.85, 5.95], [4.07, 0.24, 3.71], [5.06, 1.57, 1.5], [3.62, 4.11, 8.48], [9.54, 11.08, 11.08], [4.19, 2.66, 5.98]], "Si": [[3.66, 2.67, 9.34], [4.32, 5.53, 8.92], [8.82, 2.86, 9.73], [6.17, 5.71, 5.2], [7.81, 3.96, 1.18], [5.57, 9.29, 0.5], [1.1, 6.27, 1.26], [5.75, 2.91, 6.04], [4.87, 3.09, 1.0], [2.98, 7.77, 10.65], [6.43, 1.41, 8.53], [9.94, 9.6, 0.44], [10.78, 0.69, 10.33], [6.0, 9.8, 8.92], [1.12, 11.06, 1.31], [1.21, 1.42, 3.73], [7.83, 7.96, 10.39], [10.22, 7.81, 7.16], [3.56, 9.64, 6.95], [0.84, 5.65, 7.0], [7.61, 3.5, 4.01], [3.7, 6.69, 6.25], [1.16, 9.61, 8.73]], "Y": [[2.18, 2.7, 6.68], [6.37, 11.14, 3.99], [7.33, 5.76, 8.14], [9.56, 6.65, 2.57], [10.15, 5.72, 9.84]]}}, "density": {"method": "The volume that VASP's r²SCAN+rVV10 gave after the learned potential's quench.", "known_error": "It was 4% from the measured density (root mean square) in 45 oxide glasses and dense films.", "g_per_cm3": 2.67}, "thermal_conductivity": {"method": "Calculated by the harmonic theory of Allen and Feldman, in r²SCAN+rVV10 without spin, by our plane-wave PAW DFT code. That relaxed the cell's atoms again at its volume, to 0.003 eV/Å, and found its force constants by perturbation theory, at 500 eV and Γ. They were interpolated to 4×4×4 wavevectors, with the long-ranged forces of the Born charges. A mode's diffusivity sums its couplings to the others by the heat flux, and we gave that sum's delta function a Gaussian's standard deviation of 1.5 meV, which is four spacings of the lower half of the modes. The modes have Bose–Einstein statistics, and the structure is frozen at every temperature. Anharmonicity, the long free paths of sound waves, any electrons' heat and a film's interfaces are left out.", "known_error": "It usually reads low, and it failed its check on films. For about 55 bulk oxide glasses at room temperature, it gave a median 0.8 of the measured value, and 0.65 to 1.1 for eight in ten. About a quarter of those were measured as diffusivities, which we multiplied by our own heat capacities. For 19 oxide and nitride films the median was 0.8 too, but that range was 0.5 to 1.6, and it predicted the changes between one laboratory's films no better than assuming none. In–Zn and In–Ga–Zn oxides read 0.45 to 0.75, and no oxide of Hf or Zr could be checked. Other temperatures are nearly unchecked, and the cold values can be much lower still, as Si₃N₄'s was at 100 K.", "at_300_k_w_per_m_k": 0.771, "along_x_y_and_z_at_300_k_w_per_m_k": [0.891, 0.72, 0.7], "by_temperature_w_per_m_k": {"100 K": 0.406, "150 K": 0.546, "200 K": 0.645, "250 K": 0.716, "300 K": 0.771, "400 K": 0.846, "500 K": 0.893, "600 K": 0.925}}, "dielectric_response": {"method": "Perturbation theory in r²SCAN+rVV10 by our DFT code, on a shifted 2×2×2 mesh, with the ions' part from the harmonic modes at Γ. One soft mode can dominate that part in a cell.", "known_error": "These weren't themselves checked against measurements. In 356 oxide cells both constants were a median 2% above those of a method in VASP, whose static constant erred by about 25% against measured oxides. That one was 1.6 to 1.8 times too high for five of nine films with much La or Zr, and only 0.4 to 0.6 of the four highest measured constants, those of Nb₂O₅, SrTa₂O₆, LaLuO₃ and a bismuth borate.", "electronic_dielectric_constant": 2.39, "static_dielectric_constant": 5.82, "mean_born_charges_e": {"Al": 2.7, "B": 2.1, "O": -1.68, "Si": 3.19, "Y": 3.44}}, "run_times": ["r²SCAN+rVV10 relaxation, perturbation theory with a field and Allen–Feldman sums in our DFT code (99 atoms): 387 s on 16 vCPUs (AMD EPYC)."]}